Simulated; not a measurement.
{"formula": "Au2InGa2", "space_group": "P6_3/mmc", "property": "Raman spectrum", "method": {"name": "harmonic modes at Γ, from force constants by perturbation theory in r²SCAN", "program": "The DFT code, with our own scripts for the modes and their symmetries", "known_error": "In our tests on 8 metals, half of 23 measured Raman lines were met within 2.1%, but three were 13 to 15% off."}, "notes": ["The lines' areas aren't calculated.", "The k-points can move a metal's low modes far: in our tests a denser mesh raised one by half in one metal, and made a large imaginary one real in another.", "The values leave out spin–orbit coupling."], "caution": "Some of these results are doubtful; see the notes after them.", "structure": {"cell": {"a": 4.224, "c": 13.046}, "sites": [["Au", "4f", "1/3", "2/3", 0.138], ["In", "2b", 0, 0, 0.25], ["Ga", "4f", "1/3", "2/3", 0.5626]], "relaxed_in": "r²SCAN", "starting_structure": "a calculated one from the Materials Project"}, "values": {"lines_allowed_by_symmetry": 7, "strongest_line_cm-1": null, "strongest_line_percent_of_area": null, "strongest_line_efficiency_1e-9_per_cm_per_sr": null, "total_efficiency_1e-9_per_cm_per_sr": null, "lines": [{"frequency_cm-1": 34, "symmetry": "E2g", "kinetic_energy_and_motion": "Au 67%, In 22%"}, {"frequency_cm-1": 57, "symmetry": "E1g", "kinetic_energy_and_motion": "Au 82%, Ga 18%"}, {"frequency_cm-1": 109, "symmetry": "A1g", "kinetic_energy_and_motion": "Au 80%, Ga 20%"}, {"frequency_cm-1": 122, "symmetry": "E2g", "kinetic_energy_and_motion": "In 73%, Ga 16%"}, {"frequency_cm-1": 157, "symmetry": "E1g", "kinetic_energy_and_motion": "Ga 82%, Au 18%"}, {"frequency_cm-1": 160, "symmetry": "E2g", "kinetic_energy_and_motion": "Ga 73%, Au 23%"}, {"frequency_cm-1": 160, "symmetry": "A1g", "kinetic_energy_and_motion": "Ga 80%, Au 20%"}], "optical_modes_by_where_symmetry_allows_them": {"Raman": "2A1g + 2E1g + 3E2g", "infrared": "2A2u + 2E1u", "neither Raman nor infrared": "3B1g + 2B2u + 2E2u"}}, "ground_state": {"method": "r²SCAN", "program": "dft", "energy_above_hull_meV_per_atom": 0, "magnetic_order": "none"}, "notes_on_the_results": {"notes": ["In r²SCAN the crystal has no gap, so any laser would be in resonance.", "A separate calculation of its harmonic spectrum, by frozen waves, found no imaginary mode at its own wavevectors."]}, "run_times": {"this_property": ["r²SCAN DFPT Γ-point phonons with their ground state (10 atoms, 576 k-points): 6.3 min on 16 vCPUs (AMD EPYC)."]}}